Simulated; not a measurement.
{"molecule": "YI2(OH)", "what": "How hydroxodiiodoyttrium ionises, takes up an electron and breaks into ions, in the gas", "formula": "HI2OY", "ligands": {"OH": "hydroxo"}, "about": "Each species is calculated as one molecule in vacuum, in its lowest form found. Molecules are chosen to fill series, and some have never been made.", "series": ["The ions of MI2(OH), in the gas", "The ions of Y(OH)X2, in the gas", "The ions of YI₃₋ₙ(OH)ₙ, in the gas", "Ions by the loss of I from MI2(OH), in the gas", "Ions by the loss of X from Y(OH)X2, in the gas", "Ions by the loss of OH from MI2(OH), in the gas", "Ions by the loss of OH from Y(OH)X2, in the gas"], "method": {"program": "PySCF 2.15.1, with density fitting. Our own code converges most of its orbitals, by direct minimisation, moves the atoms, and does some of its sums in a faster order.", "structures": "Relaxed in ωB97X-D3(BJ) and def2-TZVP (def2-SVP on C and H past 12 atoms), with core potentials beyond Kr, and with diffuse s and p functions for an anion. Differences of its forces gave the harmonic vibrations. Hirshfeld's charges and spins rest on spherical, spin-restricted Hartree–Fock atoms in their ground configurations, with fractional fillings.", "search": "A neutral's shapes, conformers and spins were searched with the learned potential OrbMol-v2, and then with DFT. Each ion was relaxed in its likely spins, first in def2-SVP, from the neutral's structure, from forms that the potential proposed and, with up to 8 atoms, from stretched and bent ones. It's the lowest form that any start reached, even if its bonds changed. Other isomers weren't searched for, and may lie lower.", "energies": "Differences of single points on those structures, with all electrons and scalar relativity (X2C), in x2c-TZVPPall with diffuse s, p and d functions (on H, x2c-TZVPall with a diffuse s). Each electronic state is the lowest found in ωB97X-D3(BJ), and the other methods start from it. Open shells are unrestricted, and so is a singlet where that was found to lower it. The main method is ωB97M-V, whose VV10 term is added after convergence, and B2GP-PLYP is a double hybrid. Each species has the spin that is lowest in ωB97M-V, unless all three other functionals put another lower. PBE0, and r²SCAN more so, tend to spread a hole or an extra electron too widely, which makes such ions too stable. An anion counts only if it holds its electron, in ωB97M-V and at its own structure, since the energy of one that doesn't depends on the basis.", "CCSD(T)": "On BHandHLYP's determinant of the same state, in x2c-QZVPPall with diffuse s to f functions (on H, x2c-TZVPPall with diffuse s and p). The empty orbitals are cut to the natural ones with fillings over about 10⁻⁴, and MP2 adds the rest. The valence is correlated, with the outer core of groups 1 to 12 and the filled d shell of groups 13 and 14. It isn't extrapolated to a complete basis.", "shared_terms": "Every method's value includes the same spin–orbit shift, from two-component X2C with Boettger's screening, in a split-valence basis, with 30% exact and 70% non-collinear Slater exchange, whose spin part is scaled where a transition metal's spin would otherwise change. In tests that scaling itself lowered a state by up to 0.14 eV (2% of an ionisation energy), and which states had it isn't recorded. The shift can also miss much of a degenerate level's lowering, which matters most in small radicals of heavy metals. Adiabatic values and thresholds are for 0 K, with the same unscaled zero-point energies. Vertical ones have none. An affinity is positive where the anion lies below the neutral.", "neutrals_whose_search_was_refined_in_PBE0-D3(BJ)_in_dft": ["YI2(OH)", "YI2", "OH"]}, "checks_against_measurements": ["On 24 measured vertical ionisation energies of transition metals' compounds (d⁰ and d¹⁰ halides and oxides, metallocenes and two carbonyls), ωB97M-V is off by a mean of 0.22 eV (2.3%), which passes the limit of 5% that was set beforehand, as do its trends. It had no case like this one, so this counts as unchecked.", "On 23 measured adiabatic ionisation energies of transition metals' compounds (small oxides, carbonyls, Cp compounds and three monofluorides), ωB97M-V is off by a mean of 0.22 eV (2.9%), which passes the limit of 5% that was set beforehand, as do its trends. It had no case like this one, so this counts as unchecked.", "On 36 measured adiabatic electron affinities of transition metals' compounds (mostly oxides and carbonyls, with only two halides), ωB97M-V is off by a mean of 0.20 eV (9.8%), which passes the limit of 12% that was set beforehand, as do its trends. It had no case like this one, so this counts as unchecked.", "On 14 measured vertical detachment energies (two thirds of them of metal halides' closed-shell anions), ωB97M-V is off by a mean of 0.13 eV (2.7%), but that is too few to judge. It gave no value for 1 more. Its mean signed error is -2.0%, and its largest is 0.22 eV. Its differences between related molecules are 17% off, and 5 of the 5 that are clearly not zero have the right sign. The other methods' mean errors are PBE0-D3(BJ) 11.1% on 14, r²SCAN-D4 15.0% on 14, B2GP-PLYP-D3(BJ) 5.4% on 14, CCSD(T) 1.2% on 14.", "On 16 measured thresholds of dissociative ionisation (of halomethanes, three hydrides and three carbonyls), ωB97M-V is off by a mean of 0.25 eV (2.1%), which passes the limit of 3% that was set beforehand, as do its trends. It had no case like this one, so this counts as unchecked.", "Vertical affinities and the other thresholds have no check of their own."], "check_of_the_search": "120 of these molecules, of up to 25 atoms, were drawn at random and calculated again from other starts, with twice the search. Of 63 main-group ones, 59 kept their ionisation energies and adiabatic affinity within 0.05 eV (about 0.5% of an ionisation energy), and in 1 a value changed by over 0.2 eV or only one search found the ion. Of 57 with a transition metal, 54 kept their ionisation energies and adiabatic affinity within 0.05 eV (about 0.5% of an ionisation energy), and in none a value changed by over 0.2 eV or only one search found the ion.", "check_in_a_second_code": "Psi4 1.11 repeated ωB97M-V's single points for 56 small molecules drawn at random, from its own first guess and with no search for the electronic state. Of 99 adiabatic ionisation energies and affinities, 88 agree within 0.02 eV (about 0.2% of an ionisation energy, or 1% of an affinity), and 9 differ by over 0.1 eV. In 8 of those Psi4's total energies are the higher, as they would be if it stopped in a higher state. The median difference is 0.3 meV. ", "doubts": ["ωB97X-D3(BJ)'s bonds from iodine to heavy atoms are often 1 to 2% shorter than PBE0-D3(BJ)'s, and probably too short and stiff. We estimate that this lowers every method's vertical affinity and detachment energy by about 0.05 eV for each iodine, and by up to 0.3 eV (10 to 17%) in SnI4.", "Some of these results are doubtful; see the notes after them."], "ionisation": {"vertical_ionisation_energy": {"eV": {"ωB97M-V": 9.45, "PBE0-D3(BJ)": 9.04, "r²SCAN-D4": 8.88, "B2GP-PLYP-D3(BJ)": 9.25, "CCSD(T)": 9.45}, "agreement": "They agree on its sign, and span 0.57 eV (6% of ωB97M-V's).", "of_which_eV": {"spin–orbit": -0.22}}, "adiabatic_ionisation_energy": {"the_ion_is": "rearranged", "eV": {"ωB97M-V": 8.72, "PBE0-D3(BJ)": 8.56, "r²SCAN-D4": 8.55, "B2GP-PLYP-D3(BJ)": 8.68, "CCSD(T)": 8.82}, "agreement": "They agree on its sign, and span 0.27 eV (3% of ωB97M-V's).", "of_which_eV": {"zero-point": 0.01, "spin–orbit": -0.06}}, "the_ion's_relaxation_from_the_neutral's_structure_in_ωB97M-V_eV": -0.9, "the_orbital_that_is_emptied_in_ωB97M-V": {"percent_on": {"I 5p": 96}, "rms_radius_Å": 2.8, "without_that_electron_it_is_a": "doublet"}, "notes": ["YI2(OH)⁺ has 1 new I–I contact at a bonding distance (3.20 Å).", "A spectrum is unlikely to show the adiabatic value, since that form is so unlike the neutral, and a barrier may lie between them."]}, "attachment": {"vertical_electron_affinity": {"eV": {"ωB97M-V": 1.05, "PBE0-D3(BJ)": 1.17, "r²SCAN-D4": 1.22, "B2GP-PLYP-D3(BJ)": 1.1, "CCSD(T)": 1.12}, "agreement": "They agree on its sign, and span 0.17 eV (16% of ωB97M-V's).", "of_which_eV": {"spin–orbit": -0.01}}, "adiabatic_electron_affinity": {"eV": {"ωB97M-V": 1.23, "PBE0-D3(BJ)": 1.31, "r²SCAN-D4": 1.36, "B2GP-PLYP-D3(BJ)": 1.27, "CCSD(T)": 1.34}, "agreement": "They agree on its sign, and span 0.13 eV (11% of ωB97M-V's).", "of_which_eV": {"zero-point": 0.03, "spin–orbit": -0.01}}, "anion's_vertical_detachment_energy": {"eV": {"ωB97M-V": 1.33, "PBE0-D3(BJ)": 1.42, "r²SCAN-D4": 1.42, "B2GP-PLYP-D3(BJ)": 1.37, "CCSD(T)": 1.42}, "agreement": "They agree on its sign, and span 0.09 eV (7% of ωB97M-V's).", "of_which_eV": {"spin–orbit": -0.01}}, "the_ion's_relaxation_from_the_neutral's_structure_in_ωB97M-V_eV": -0.14, "the_extra_electron's_orbital_in_the_relaxed_anion_in_ωB97M-V": {"percent_on": {"Y 5s": 42, "Y 4d": 34, "beyond the free atoms' filled and partly filled shells": 21}, "rms_radius_Å": 2.2, "without_that_electron_it_is_a": "singlet"}}, "breaking": {"a_threshold_is": "The least energy that an electron has to bring, for two parts at rest in their lowest forms. An ion can appear later than that, since no barrier or rate of breaking is calculated, and attachment happens only at the molecule's resonances, which aren't calculated either. A negative threshold means that the step gives out energy. To break a bond into neutrals or an ion pair, an electron usually has to excite the molecule first, which can take several eV more than the energy given. Only the breaks that are listed were calculated, and another, such as one within a ligand or the loss of H2 or HX, may need less.", "breaks": [{"parts": [{"species": "YI(OH)", "name": "hydroxoiodoyttrium", "spins": {"YI(OH)": "doublet", "YI(OH)⁺": "singlet", "YI(OH)⁻": "singlet"}, "in_ωB97M-V_eV": {"adiabatic ionisation energy": 6.04, "adiabatic electron affinity": 1.22}}, {"species": "I", "name": "iodine atom", "spins": {"I": "doublet", "I⁺": "triplet", "I⁻": "singlet"}, "in_ωB97M-V_eV": {"adiabatic ionisation energy": 10.32, "adiabatic electron affinity": 2.92}}], "thresholds": [{"bond dissociation energy at 0 K": "YI2(OH) → YI(OH) + I", "eV": {"ωB97M-V": 3.89, "PBE0-D3(BJ)": 3.88, "r²SCAN-D4": 3.92, "B2GP-PLYP-D3(BJ)": 3.91, "CCSD(T)": 3.88}, "agreement": "They agree on its sign, and span 0.04 eV (1% of ωB97M-V's).", "of_which_eV": {"zero-point": -0.02, "spin–orbit": -0.29}}, {"dissociative ionisation": "e⁻ + YI2(OH) → YI(OH)⁺ + I + 2 e⁻", "eV": {"ωB97M-V": 9.93, "PBE0-D3(BJ)": 9.94, "r²SCAN-D4": 9.94, "B2GP-PLYP-D3(BJ)": 10.0, "CCSD(T)": 10.0}, "agreement": "They agree on its sign, and span 0.07 eV (1% of ωB97M-V's).", "of_which_eV": {"zero-point": 0.0, "spin–orbit": -0.29}, "dissociation_energy_of_YI2(OH)⁺_into_these_in_ωB97M-V_eV": 1.21}, {"dissociative ionisation": "e⁻ + YI2(OH) → YI(OH) + I⁺ + 2 e⁻", "eV": {"ωB97M-V": 14.21, "PBE0-D3(BJ)": 14.24, "r²SCAN-D4": 14.3, "B2GP-PLYP-D3(BJ)": 14.18, "CCSD(T)": 14.14}, "agreement": "They agree on its sign, and span 0.16 eV (1% of ωB97M-V's).", "of_which_eV": {"zero-point": -0.02, "spin–orbit": -0.5}, "dissociation_energy_of_YI2(OH)⁺_into_these_in_ωB97M-V_eV": 5.49}, {"dissociative attachment": "e⁻ + YI2(OH) → YI(OH)⁻ + I", "eV": {"ωB97M-V": 2.67, "PBE0-D3(BJ)": 2.81, "r²SCAN-D4": 2.98, "B2GP-PLYP-D3(BJ)": 2.74, "CCSD(T)": 2.52}, "agreement": "They agree on its sign, and span 0.46 eV (17% of ωB97M-V's).", "of_which_eV": {"zero-point": -0.04, "spin–orbit": -0.29}, "dissociation_energy_of_YI2(OH)⁻_into_these_in_ωB97M-V_eV": 3.89}, {"dissociative attachment": "e⁻ + YI2(OH) → YI(OH) + I⁻", "eV": {"ωB97M-V": 0.96, "PBE0-D3(BJ)": 0.91, "r²SCAN-D4": 0.92, "B2GP-PLYP-D3(BJ)": 1.0, "CCSD(T)": 0.94}, "agreement": "They agree on its sign, and span 0.09 eV (9% of ωB97M-V's).", "of_which_eV": {"zero-point": -0.02, "spin–orbit": 0.02}, "dissociation_energy_of_YI2(OH)⁻_into_these_in_ωB97M-V_eV": 2.19}, {"ion pair": "e⁻ + YI2(OH) → YI(OH)⁺ + I⁻ + e⁻", "eV": {"ωB97M-V": 7.01, "PBE0-D3(BJ)": 6.97, "r²SCAN-D4": 6.94, "B2GP-PLYP-D3(BJ)": 7.09, "CCSD(T)": 7.07}, "agreement": "They agree on its sign, and span 0.15 eV (2% of ωB97M-V's).", "of_which_eV": {"zero-point": 0.0, "spin–orbit": 0.01}}]}, {"parts": [{"species": "YI2", "name": "yttrium diiodide", "spins": {"YI2": "doublet", "YI2⁺": "singlet", "YI2⁻": "singlet"}, "in_ωB97M-V_eV": {"adiabatic ionisation energy": 6.49, "adiabatic electron affinity": 1.83}}, {"species": "OH", "name": "hydroxyl radical", "spins": {"OH": "doublet", "OH⁺": "triplet", "OH⁻": "singlet"}, "in_ωB97M-V_eV": {"adiabatic ionisation energy": 12.98, "adiabatic electron affinity": 1.7}}], "thresholds": [{"bond dissociation energy at 0 K": "YI2(OH) → YI2 + OH", "eV": {"ωB97M-V": 5.67, "PBE0-D3(BJ)": 5.47, "r²SCAN-D4": 5.55, "B2GP-PLYP-D3(BJ)": 5.48, "CCSD(T)": 5.69}, "agreement": "They agree on its sign, and span 0.22 eV (4% of ωB97M-V's).", "of_which_eV": {"zero-point": -0.11, "spin–orbit": 0.0}}, {"dissociative ionisation": "e⁻ + YI2(OH) → YI2⁺ + OH + 2 e⁻", "eV": {"ωB97M-V": 12.16, "PBE0-D3(BJ)": 11.89, "r²SCAN-D4": 11.92, "B2GP-PLYP-D3(BJ)": 11.93, "CCSD(T)": 12.2}, "agreement": "They agree on its sign, and span 0.31 eV (3% of ωB97M-V's).", "of_which_eV": {"zero-point": -0.11, "spin–orbit": -0.02}, "dissociation_energy_of_YI2(OH)⁺_into_these_in_ωB97M-V_eV": 3.44}, {"dissociative ionisation": "e⁻ + YI2(OH) → YI2 + OH⁺ + 2 e⁻", "eV": {"ωB97M-V": 18.65, "PBE0-D3(BJ)": 18.42, "r²SCAN-D4": 18.55, "B2GP-PLYP-D3(BJ)": 18.41, "CCSD(T)": 18.62}, "agreement": "They agree on its sign, and span 0.24 eV (1% of ωB97M-V's).", "of_which_eV": {"zero-point": -0.15, "spin–orbit": 0.0}, "dissociation_energy_of_YI2(OH)⁺_into_these_in_ωB97M-V_eV": 9.92}, {"dissociative attachment": "e⁻ + YI2(OH) → YI2⁻ + OH", "eV": {"ωB97M-V": 3.84, "PBE0-D3(BJ)": 3.89, "r²SCAN-D4": 4.14, "B2GP-PLYP-D3(BJ)": 3.78, "CCSD(T)": 3.85}, "agreement": "They agree on its sign, and span 0.36 eV (9% of ωB97M-V's).", "of_which_eV": {"zero-point": -0.12, "spin–orbit": 0.01}, "dissociation_energy_of_YI2(OH)⁻_into_these_in_ωB97M-V_eV": 5.06}, {"dissociative attachment": "e⁻ + YI2(OH) → YI2 + OH⁻", "eV": {"ωB97M-V": 3.97, "PBE0-D3(BJ)": 3.89, "r²SCAN-D4": 3.94, "B2GP-PLYP-D3(BJ)": 3.75, "CCSD(T)": 3.92}, "agreement": "They agree on its sign, and span 0.22 eV (6% of ωB97M-V's).", "of_which_eV": {"zero-point": -0.11, "spin–orbit": 0.0}, "dissociation_energy_of_YI2(OH)⁻_into_these_in_ωB97M-V_eV": 5.19}, {"ion pair": "e⁻ + YI2(OH) → YI2⁺ + OH⁻ + e⁻", "eV": {"ωB97M-V": 10.46, "PBE0-D3(BJ)": 10.31, "r²SCAN-D4": 10.31, "B2GP-PLYP-D3(BJ)": 10.2, "CCSD(T)": 10.42}, "agreement": "They agree on its sign, and span 0.26 eV (2% of ωB97M-V's).", "of_which_eV": {"zero-point": -0.1, "spin–orbit": -0.02}}]}], "notes": ["In ωB97M-V the lowest dissociative ionisation here is e⁻ + YI2(OH) → YI(OH)⁺ + I + 2 e⁻, at 9.93 eV. It's the lowest in the other methods too.", "In ωB97M-V the lowest dissociative attachment here is e⁻ + YI2(OH) → YI(OH) + I⁻, at 0.96 eV. It's the lowest in the other methods too."]}, "structures": [{"species": "YI2(OH)", "spin": "singlet", "in_ωB97X-D3(BJ)": {"parts": [{"part": "Y", "count": 1, "Hirshfeld_charge_e": 0.78}, {"part": "I", "count": 2, "distances_Å": {"Y–I": 2.79}, "Hirshfeld_charge_e": -0.26}, {"part": "OH", "count": 1, "distances_Å": {"Y–O": 1.977}, "Hirshfeld_charge_e": -0.27}], "angles_degrees": {"I–Y–I": [123], "I–Y–O": [118]}, "zero_point_energy_eV": 0.376, "harmonic_wavenumbers_cm⁻¹": "42 47 101 188 266 318 442 668 3990", "atoms_Å": "Y 0.000 0.000 0.000; I -0.683 1.126 -2.460; I 2.536 -1.022 0.559; O -1.384 -0.087 1.410; H -2.052 -0.135 2.090"}}, {"species": "YI2(OH)⁺", "spin": "doublet", "⟨S²⟩_in_ωB97M-V": 0.76, "starts_relaxed": {"by the learned potential": 22, "by DFT": 7}, "in_ωB97X-D3(BJ)": {"parts": [{"part": "Y", "count": 1, "Hirshfeld_charge_e": 1.02, "Hirshfeld_spin": 0.01}, {"part": "I", "count": 2, "distances_Å": {"Y–I": 2.829}, "Hirshfeld_charge_e": 0.09, "Hirshfeld_spin": 0.49}, {"part": "OH", "count": 1, "distances_Å": {"Y–O": 1.932}, "Hirshfeld_charge_e": -0.2, "Hirshfeld_spin": 0.0}], "angles_degrees": {"I–Y–I": [69], "I–Y–O": [118]}, "zero_point_energy_eV": 0.388, "harmonic_wavenumbers_cm⁻¹": "69 80 108 177 234 459 478 727 3927", "atoms_Å": "Y 0.000 0.000 0.000; I -0.125 -0.511 -2.780; I 2.014 -1.819 -0.799; O -1.443 -0.669 1.097; H -2.151 -1.125 1.556"}}, {"species": "YI2(OH)⁻", "spin": "doublet", "⟨S²⟩_in_ωB97M-V": 0.75, "starts_relaxed": {"by the learned potential": 22, "by DFT": 7}, "in_ωB97X-D3(BJ)": {"parts": [{"part": "Y", "count": 1, "Hirshfeld_charge_e": 0.13, "Hirshfeld_spin": 0.92}, {"part": "I", "count": 2, "distances_Å": {"Y–I": 2.876}, "Hirshfeld_charge_e": -0.4, "Hirshfeld_spin": 0.03}, {"part": "OH", "count": 1, "distances_Å": {"Y–O": 2.017}, "Hirshfeld_charge_e": -0.33, "Hirshfeld_spin": 0.02}], "angles_degrees": {"I–Y–I": [115], "I–Y–O": [112, 113]}, "zero_point_energy_eV": 0.349, "harmonic_wavenumbers_cm⁻¹": "31 75 94 164 209 211 224 591 4028", "atoms_Å": "Y 0.000 0.000 0.000; I -0.462 1.799 -2.196; I 2.753 -0.312 0.772; O -1.226 0.368 1.559; H -1.827 0.519 2.280"}}], "notes_on_the_results": {"doubts": ["The spin–orbit shift, which is only rough for a transition metal's ions, is 0.50 eV for e⁻ + YI2(OH) → YI(OH) + I⁺ + 2 e⁻."]}, "run_times": ["ωB97X-D3(BJ) relaxations of a neutral species, with its vibrations, and its single points in four functionals and with spin–orbit coupling, and its ions at that structure, its Hartree–Fock orbitals and its dipole in small fields, in PySCF (5 atoms): 552 s on 8 vCPUs (AMD EPYC).", "CCSD(T) in a quadruple-zeta basis, in PySCF, 12 runs (3 to 5 atoms): 51 to 843 s each on 8 vCPUs (AMD EPYC, Intel Xeon).", "search over the ions' shapes, conformers and spins, with the learned potential OrbMol-v2, 3 runs (3 to 5 atoms): 20 to 30 s each on 4 vCPUs (AMD EPYC).", "ωB97X-D3(BJ) relaxations of a cation, with its vibrations, and its single points in four functionals and with spin–orbit coupling, in PySCF (5 atoms): 527 s on 8 vCPUs (Intel Xeon).", "ωB97X-D3(BJ) relaxations of an anion, with its vibrations, and its single points in four functionals and with spin–orbit coupling, in PySCF (5 atoms): 506 s on 8 vCPUs (AMD EPYC).", "search over shapes, conformers and spins, with the learned potential OrbMol-v2 (4 atoms): 18 s on 4 vCPUs (Intel Xeon).", "ωB97X-D3(BJ) relaxations of a neutral species, with its vibrations, and its single points in four functionals and with spin–orbit coupling, and its ions at that structure, its Hartree–Fock orbitals and its dipole in small fields, in PySCF, 4 runs (1 to 4 atoms): 21 to 522 s each on 4 vCPUs (AMD EPYC, Intel Xeon).", "ωB97X-D3(BJ) relaxations of a cation, with its vibrations, and its single points in four functionals and with spin–orbit coupling, in PySCF, 4 runs (1 to 4 atoms): 16 to 235 s each on 4 vCPUs (AMD EPYC, Intel Xeon).", "ωB97X-D3(BJ) relaxations of an anion, with its vibrations, and its single points in four functionals and with spin–orbit coupling, in PySCF, 4 runs (1 to 4 atoms): 16 to 696 s each on 4 vCPUs (AMD EPYC).", "CCSD(T) in a quadruple-zeta basis, in PySCF, 6 runs (1 to 2 atoms): 8 to 45 s each on 4 vCPUs (AMD EPYC)."]}